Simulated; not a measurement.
{"formula": "ScCoSb", "space_group": "F-43m", "property": "magnetic ground state among collinear orders", "method": {"name": "r²SCAN", "program": "dft", "known_error": "On metals of V to Ni other than oxides and halides in our tests, it told rightly whether a magnet has a net moment or is an antiferromagnet in 82 of 96, made strong magnets' net moments 14% too large on average, and gave moments to 13 of 22 that have no magnetic order. Its competing phases and elements may have used one too. Put on one zero, their energies agreed within 0.13 meV per atom in nine of ten, but about one magnetic run in fifty ended in another state."}, "notes": ["The moments are spins alone, and a site's is that within a sphere whose radius is about 0.4 of its atom's shortest bond.", "The values with spin–orbit coupling rest on a further run, with no atom moved and the spins started along c. All the others leave it out.", "r²SCAN puts the magnetic metals Cr, Fe and Co too low in energy beside many of their compounds, so one that has been made can seem unstable, most of all where that element is among its competing phases.", "Plain r²SCAN's moments in the antiferromagnetic metals that we tested were about right where the measured ones are large, but 1 to 2 μB too high where those are about 2 μB or less. Plain r²SCAN also gives moments, small or large, to many metals that have no magnetic order."], "caution": "Some of these results are doubtful; see the notes after them.", "structure": {"cell": {"a": 6.1}, "sites": [["Sc", "4a", 0, 0, 0], ["Co", "4c", 0.25, 0.25, 0.25], ["Sb", "4b", 0.5, 0.5, 0.5]], "relaxed_in": "r²SCAN", "starting_structure": "a calculated one from the Open Quantum Materials Database"}, "values": {"magnetic_order": "antiferromagnetic", "kind_of_order_is_decided_in_this_method": true, "net_moment_μB_per_formula_unit": 0.0, "site_moments_μB": {"Co": [0.92, -0.92]}, "with_spin_orbit": {"sizes_of_spin_moments_μB": {"Co": 0.95}}, "without_it_on_the_same_k_points": {"sizes_of_spin_moments_μB": {"Co": 0.95}}, "list_of_orders": [{"order": "the ground state's order (spins opposed in 2/3 of the Co–Co pairs at 4.30 Å and none at 6.08 Å)", "energy_meV_per_magnetic_atom": -9.3}, {"order": "spins opposed in 2/3 of the Co–Co pairs at 4.30 Å and 1/3 at 6.08 Å", "energy_meV_per_magnetic_atom": -6.8}, {"order": "parallel spins (0.7 μB on Co)", "energy_meV_per_magnetic_atom": 0}, {"order": "spins opposed in half of the Co–Co pairs at 4.30 Å and all at 6.08 Å", "energy_meV_per_magnetic_atom": 19.5}]}, "ground_state": {"method": "r²SCAN", "program": "dft", "energy_above_hull_meV_per_atom": 129}, "notes_on_the_results": {"notes": ["By their coarse meshes of k-points, the list's energies can be several meV off.", "Another structure of this formula, one built by analogy with a form of ScCoP, in space group Pnma, lies 31 meV per atom below the crystal.", "Spins are opposed in 2/3 of the Co–Co pairs at 4.31 Å and in none at 6.10 Å. The spins form alternating (100) layers, 3.0 Å apart.", "This is the lowest state found from five collinear starts. The list's distances and energies, per Co, are from rougher runs with fewer k-points, on the structure relaxed from parallel spins. With the two compared states relaxed and with the full k-points, this state lies 8.9 meV per Co below parallel spins. The list leaves out the state without moments, which lies at +24."]}}